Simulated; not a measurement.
{"formula": "MgIrIn2", "space_group": "Cmcm", "property": "electric field gradients and quadrupole couplings", "method": {"name": "r²SCAN", "program": "dft", "known_error": "These runs use's own PAW data, which differ from the ground state's."}, "notes": ["The gradients are for atoms at rest. Vzz is the tensor's principal value of largest size. A coupling is the size of eQVzz/h, for the isotope's tabulated quadrupole moment Q (Stone, IAEA, INDC(NDS)-0833, 2021).", "Spin–orbit coupling is left out, which can move the gradients at and beside Ir and In. In our tests it moved some heavy elements' by next to nothing, and Bi's in Bi₂Se₃ by over half."], "caution": "Some of these results are doubtful; see the notes after them.", "values": {"sites": {"Mg": {"Vzz_1e21_V_per_m2": -2.63, "asymmetry": 0.98, "isotope": "25Mg", "quadrupole_coupling_size_MHz": 12.6, "highest_NQR_line_MHz": 3.36}, "Ir": {"Vzz_1e21_V_per_m2": 7.53, "asymmetry": 0.81, "Vzz_axis": "along a", "isotope": "191Ir", "quadrupole_coupling_size_MHz": 149, "highest_NQR_line_MHz": 82.0}, "In": {"Vzz_1e21_V_per_m2": 9.35, "asymmetry": 0.83, "isotope": "115In", "quadrupole_coupling_size_MHz": 175, "highest_NQR_line_MHz": 27.4}}}, "structure": {"cell": {"a": 3.986, "b": 9.728, "c": 8.362}, "sites": [["Mg", "4c", 0, 0.0583, 0.25], ["Ir", "4c", 0, 0.7671, 0.25], ["In", "8f", 0, 0.3571, 0.0528]], "relaxed_in": "r²SCAN", "starting_structure": "a calculated one from the Alexandria database"}, "ground_state": {"method": "r²SCAN", "program": "dft", "energy_above_hull_meV_per_atom": 17, "magnetic_order": "none"}, "notes_on_the_results": {"notes": ["By Löwdin's projections in the DFT code, Ir's d orbitals hold 8.42 electrons, and dxy + dx²−y² − (dxz + dyz)/2 − dz² is +0.01, with z along the axis of Vzz. These counts move charge from anions to cations, so they compare only between sites with like neighbours, and to about 0.03 electron. A positive imbalance makes Vzz more positive, but uneven p orbitals, which aren't counted, often outweigh it.", "The gradient at Ir is less sure than the known error says.", "At Mg and In, a coarser mesh of k-points may change the gradient by up to a quarter, or by 0.04 × 10²¹ V/m² where it is small.", "Where the asymmetry is near 1, Vzz's sign and axis say little.", "The remaining notes are on the crystal's structure and ground state.", "The crystal lies 17 meV per atom above another structure of this formula, one built by analogy with a form of MgRhIn₂, in space group Pnma."]}, "run_times": {"this_property": ["r²SCAN single point with electric field gradients (8 atoms, 2,520 k-points): 2.3 min on 4 vCPUs (Intel Xeon).", "r²SCAN single point with electric field gradients on a coarser k-mesh as a check (8 atoms, 1,176 k-points): 35 s on 4 vCPUs (Intel Xeon).", "r²SCAN single point (8 atoms, 576 k-points): 29 s on 4 vCPUs (AMD EPYC).", "Together these used 13 vCPU-minutes."]}}